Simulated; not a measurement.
{"formula": "Sr5Ta5O17", "space_group": "Pnnm", "property": "electric field gradients and quadrupole couplings", "method": {"name": "r²SCAN", "program": "dft", "known_error": "In our tests on 74 crystals, 83 quadrupole couplings of various elements lay typically 10% from the measured ones, and within 25% four times in five, though small ones can be far off."}, "notes": ["The gradients are for atoms at rest. Vzz is the tensor's principal value of largest size. A coupling is the size of eQVzz/h, for the isotope's tabulated quadrupole moment Q (Stone, IAEA, INDC(NDS)-0833, 2021). A site's number counts its element's sites in the structure's order.", "Spin–orbit coupling is left out, which can move the gradients at and beside Ta. In our tests it moved some heavy elements' by next to nothing, and Bi's in Bi₂Se₃ by over half."], "caution": "Some of these results are doubtful; see the notes after them.", "values": {"sites": {"Sr1": {"Vzz_1e21_V_per_m2": 3.69, "asymmetry": 0.3, "isotope": "87Sr", "quadrupole_coupling_size_MHz": 27.2, "highest_NQR_line_MHz": 4.51}, "Sr2": {"Vzz_1e21_V_per_m2": 11.0, "asymmetry": 0.66, "isotope": "87Sr", "quadrupole_coupling_size_MHz": 81.3, "highest_NQR_line_MHz": 13.1}, "Sr3": {"Vzz_1e21_V_per_m2": 3.28, "asymmetry": 0.08, "isotope": "87Sr", "quadrupole_coupling_size_MHz": 24.2, "highest_NQR_line_MHz": 4.03}, "Ta1": {"Vzz_1e21_V_per_m2": 8.55, "asymmetry": 0.83, "isotope": "181Ta", "quadrupole_coupling_size_MHz": 656, "highest_NQR_line_MHz": 130}, "Ta2": {"Vzz_1e21_V_per_m2": -5.77, "asymmetry": 0.72, "isotope": "181Ta", "quadrupole_coupling_size_MHz": 442, "highest_NQR_line_MHz": 89.5}, "Ta3": {"Vzz_1e21_V_per_m2": -12.3, "asymmetry": 0.79, "isotope": "181Ta", "quadrupole_coupling_size_MHz": 943, "highest_NQR_line_MHz": 189}, "O1": {"Vzz_1e21_V_per_m2": 0.52, "asymmetry": 0.12, "Vzz_axis": "along c (towards a neighbouring Ta)", "isotope": "17O", "quadrupole_coupling_size_MHz": 0.319, "highest_NQR_line_MHz": 0.096}, "O2": {"Vzz_1e21_V_per_m2": 1.69, "asymmetry": 0.66, "Vzz_axis": "along c (towards a neighbouring Ta)", "isotope": "17O", "quadrupole_coupling_size_MHz": 1.05, "highest_NQR_line_MHz": 0.293}, "O3": {"Vzz_1e21_V_per_m2": -1.47, "asymmetry": 0.22, "Vzz_axis": "at 30° to its shortest bond (to Ta)", "isotope": "17O", "quadrupole_coupling_size_MHz": 0.911, "highest_NQR_line_MHz": 0.27}, "O4": {"Vzz_1e21_V_per_m2": 1.81, "asymmetry": 0.24, "Vzz_axis": "towards a neighbouring Ta", "isotope": "17O", "quadrupole_coupling_size_MHz": 1.12, "highest_NQR_line_MHz": 0.332}, "O5": {"Vzz_1e21_V_per_m2": 1.59, "asymmetry": 0.63, "Vzz_axis": "towards a neighbouring Ta", "isotope": "17O", "quadrupole_coupling_size_MHz": 0.986, "highest_NQR_line_MHz": 0.278}, "O6": {"Vzz_1e21_V_per_m2": 1.13, "asymmetry": 0.31, "Vzz_axis": "at 17° to its shortest bond (to Ta)", "isotope": "17O", "quadrupole_coupling_size_MHz": 0.7, "highest_NQR_line_MHz": 0.206}, "O7": {"Vzz_1e21_V_per_m2": -1.76, "asymmetry": 0.02, "Vzz_axis": "at 18° to its shortest bond (to Ta)", "isotope": "17O", "quadrupole_coupling_size_MHz": 1.09, "highest_NQR_line_MHz": 0.326}, "O8": {"Vzz_1e21_V_per_m2": 1.66, "asymmetry": 0.21, "Vzz_axis": "towards a neighbouring Ta", "isotope": "17O", "quadrupole_coupling_size_MHz": 1.03, "highest_NQR_line_MHz": 0.306}, "O9": {"Vzz_1e21_V_per_m2": 3.03, "asymmetry": 0.19, "Vzz_axis": "along c (towards a neighbouring Ta)", "isotope": "17O", "quadrupole_coupling_size_MHz": 1.88, "highest_NQR_line_MHz": 0.559}}}, "structure": {"cell": {"a": 5.676, "b": 32.953, "c": 3.99}, "sites": [["Sr", "2a", 0, 0, 0], ["Sr", "4g", 0.0194, 0.2194, 0], ["Sr", "4g", 0.4913, 0.0901, 0], ["Ta", "2c", 0, 0.5, 0], ["Ta", "4g", 0.0073, 0.3245, 0], ["Ta", "4g", 0.5013, 0.5887, 0], ["O", "2d", 0, 0.5, 0.5], ["O", "4g", -0.003, 0.0835, 0], ["O", "4g", 0.2221, 0.716, 0], ["O", "4g", 0.2208, 0.3779, 0], ["O", "4g", 0.2363, 0.5451, 0], ["O", "4g", 0.2545, 0.6277, 0], ["O", "4g", 0.2576, 0.2883, 0], ["O", "4g", 0.2725, 0.4612, 0], ["O", "4g", 0.5001, 0.8321, 0]], "relaxed_in": "r²SCAN", "starting_structure": "a guess, made by putting other elements into another crystal's structure, and relaxing or resizing it with learned potentials"}, "ground_state": {"method": "r²SCAN", "program": "dft", "energy_above_hull_meV_per_atom": 8, "magnetic_order": "none"}, "notes_on_the_results": {"notes": ["At O1, a coarser mesh of k-points changes the gradient by 7%.", "By Löwdin's projections, O4's p orbital along the axis of Vzz holds 1.62 electrons, and the two across it 1.68 each on average; O7's p orbital along the axis of Vzz holds 1.64 electrons, and the two across it 1.64 each on average; O9's p orbital along the axis of Vzz holds 1.60 electrons, and the two across it 1.69 each on average. These counts move charge from anions to cations, so they compare only between sites with like neighbours, and to about 0.03 electron. In our tests an imbalance of under 0.2 electron followed the gradient poorly.", "At Sr1, Sr2, Sr3, Ta1, Ta2 and Ta3, a coarser mesh of k-points may change the gradient by up to a quarter, or by 0.04 × 10²¹ V/m² where it is small.", "Where the asymmetry is near 1, Vzz's sign and axis say little.", "The remaining notes are on the crystal's structure and ground state.", "The ground state's Fermi level lies about 0.4 eV above a gap of about 3.3 eV, with 2 electrons between them for every 54 atoms. A functional without exact exchange, or a high symmetry, can spread out a carrier that the real crystal traps."]}, "run_times": {"this_property": ["r²SCAN single point with electric field gradients, 2 runs (54 atoms): 39 s (72 k-points) and 77 s (140 k-points) on 16 vCPUs (AMD EPYC).", "r²SCAN single point (54 atoms, 126 k-points): 2.0 min on 16 vCPUs (AMD EPYC).", "Together these used 63 vCPU-minutes."]}}